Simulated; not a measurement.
{"formula": "CuPtF6", "space_group": "P-1", "property": "lattice thermal conductivity", "of": {"temperature_K": 300}, "method": {"name": "harmonic phonons by finite displacements in r²SCAN", "program": "Our DFT code for the forces and phonopy 4.13 for the interpolation, with our own scripts for the force constants and sums", "known_error": "In our tests of r²SCAN, 11 of 136 crystals with a measured structure had an imaginary mode, and in 7 crystals whose lowest mode was at 20i to 73i cm⁻¹, VASP's lay within 9 cm⁻¹ of it."}, "notes": ["Wavevectors q are in the reciprocal axes of the conventional cell.", "The values leave out spin–orbit coupling.", "The remaining notes are on the crystal's structure and ground state.", "A measured crystal that otherwise matches it is reported with a distortion to a lower symmetry, which the calculated one lacks.", "r²SCAN can choose the wrong magnetic order, or give one to a crystal that really has none."], "caution": "Some of these results are doubtful; see the notes after them.", "structure": {"cell": {"a": 4.884, "b": 4.945, "c": 5.307, "alpha": 92.22, "beta": 114.72, "gamma": 119.22}, "sites": [["Cu", "1a", 0, 0, 0], ["Pt", "1g", 0, 0.5, 0.5], ["F", "2i", 0.1501, 0.9017, 0.7515], ["F", "2i", 0.1541, 0.7447, 0.2542], ["F", "2i", 0.4832, 0.5944, 0.7445]], "relaxed_in": "r²SCAN", "starting_structure": "a calculated one from the Alexandria database"}, "values": {"conductivity_W_per_m_K": null}, "ground_state": {"method": "r²SCAN", "program": "our DFT code", "energy_above_hull_meV_per_atom": 0, "magnetic_order": "ferromagnetic", "kind_of_order_is_decided_in_this_method": false}, "notes_on_the_results": {"notes": ["No conductivity was calculated, since the Boltzmann equation needs every phonon to be real.", "There are imaginary modes at 4 of the 8 wavevectors that were calculated. The lowest calculated mode is 36i cm⁻¹ at q = (0, 0, 1/2). It has 64% of its kinetic energy on Pt and 36% on F. F moves furthest. So the crystal would distort at 0 K, unless zero-point motion prevents it. Heat can make such a structure stable, which harmonic phonons can't show.", "The remaining notes are on the crystal's structure and ground state.", "The crystal's relaxation began in space group R-3 with 8 atoms in the primitive cell, and didn't keep that symmetry.", "The magnetic order is undecided, since the lowest states are too close to rank with confidence.", "Without a U, the gap in r²SCAN of a compound with moments on an open d shell can be several times too narrow."]}, "run_times": {"this_property": ["Our DFT code, r²SCAN single point, 124 runs (spin-polarised): from 19 s (8 atoms, 768 k-points) to 95 s (16 atoms, 384 k-points) on 16 vCPUs, summing to 1.7 h.", "Our DFT code, PBEsol+U single point, 4 runs (8 atoms, spin-polarised): from 5 s (48 k-points, light settings) to 9 s (100 k-points) on 4 vCPUs (AMD EPYC), summing to 29 s.", "Our DFT code, PBEsol+U single point (8 atoms, 432 k-points, spin-polarised): 13 s on 16 vCPUs (AMD EPYC).", "Our DFT code, PBEsol+U search for the lowest filling of the orbitals, 2 runs (8 atoms, 3×3×3 k-mesh, spin-polarised, light settings): 6 to 17 s each on 4 vCPUs (AMD EPYC).", "Our DFT code, PBEsol+U relaxation (8 atoms, 100 k-points, spin-polarised, 11 steps): 15 s on 16 vCPUs (AMD EPYC).", "Our DFT code, PBEsol+U single point with band energies, 2 runs (8 atoms, 432 k-points, spin-polarised): 13 s (bands at 7 k-points) and 22 s (bands at 324 k-points) on 16 vCPUs (AMD EPYC).", "Our DFT code, PBEsol+U DFPT permittivity and Born charges with their ground state (8 atoms, 240 k-points, further k-points of its own for the field's response, spin-polarised): 60 s on 16 vCPUs (AMD EPYC).", "phonopy, phonon spectrum and thermal properties from given force constants (8 atoms): 4 s on 4 vCPUs (AMD EPYC).", "phonopy, phonon density of states from given force constants (8 atoms): 3 s on 4 vCPUs (AMD EPYC).", "Together these used 28 vCPU-hours."]}}